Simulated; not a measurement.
{"formula": "BaCu4Te3", "space_group": "Cmcm", "property": "electric field gradients and quadrupole couplings", "method": {"name": "r²SCAN", "program": "dft", "known_error": "In our tests on 74 crystals, 83 quadrupole couplings of various elements lay typically 10% from the measured ones, and within 25% four times in five, though small ones can be far off."}, "notes": ["The gradients are for atoms at rest. Vzz is the tensor's principal value of largest size. A coupling is the size of eQVzz/h, for the isotope's tabulated quadrupole moment Q (Stone, IAEA, INDC(NDS)-0833, 2021). A site's number counts its element's sites in the structure's order.", "Spin–orbit coupling is left out, which can move the gradients at and beside Te. In our tests it moved some heavy elements' by next to nothing, and Bi's in Bi₂Se₃ by over half.", "The remaining notes are on the crystal's structure and ground state.", "r²SCAN puts Cu's and Ag's filled d levels too high, so such a compound's gap is typically 0.6 to 1.1 eV too narrow, and can close."], "caution": "Some of these results are doubtful; see the notes after them.", "values": {"sites": {"Ba": {"Vzz_1e21_V_per_m2": 4.68, "asymmetry": 0.32, "isotope": "137Ba", "quadrupole_coupling_size_MHz": 26.7, "highest_NQR_line_MHz": 13.6}, "Cu1": {"Vzz_1e21_V_per_m2": 1.14, "asymmetry": 0.34, "Vzz_axis": "towards a neighbouring Cu", "isotope": "63Cu", "quadrupole_coupling_size_MHz": 6.08, "highest_NQR_line_MHz": 3.1}, "Cu2": {"Vzz_1e21_V_per_m2": 5.88, "asymmetry": 0.29, "Vzz_axis": "at 82° to its shortest bond (to Cu)", "isotope": "63Cu", "quadrupole_coupling_size_MHz": 31.3, "highest_NQR_line_MHz": 15.8}, "Te1": {"Vzz_1e21_V_per_m2": -10.7, "asymmetry": 0.15}, "Te2": {"Vzz_1e21_V_per_m2": 19.3, "asymmetry": 0.85}}}, "structure": {"cell": {"a": 4.367, "b": 15.91, "c": 10.908}, "sites": [["Ba", "4c", 0, 0.2403, 0.25], ["Cu", "8f", 0, 0.0191, 0.114], ["Cu", "8f", 0, 0.441, 0.086], ["Te", "4c", 0, 0.5617, 0.25], ["Te", "8f", 0, 0.1456, 0.5512]], "relaxed_in": "r²SCAN", "starting_structure": "a guess, made by putting other elements into another crystal's structure, and relaxing or resizing it with learned potentials"}, "ground_state": {"method": "r²SCAN", "program": "dft", "energy_above_hull_meV_per_atom": 25, "magnetic_order": "none"}, "notes_on_the_results": {"notes": ["By Löwdin's projections, Cu1's d orbitals hold 9.84 electrons, and dxy + dx²−y² − (dxz + dyz)/2 − dz² is 0.00, with z along the axis of Vzz; Cu2's d orbitals hold 9.84 electrons, and dxy + dx²−y² − (dxz + dyz)/2 − dz² is −0.03, with z along the axis of Vzz. These counts move charge from anions to cations, so they compare only between sites with like neighbours, and to about 0.03 electron. A positive imbalance makes Vzz more positive, but uneven p orbitals, which aren't counted, often outweigh it.", "Where the asymmetry is near 1, Vzz's sign and axis say little."]}, "run_times": {"this_property": ["r²SCAN single point with electric field gradients, 2 runs (16 atoms): 28 s (288 k-points) and 37 s (480 k-points) on 16 vCPUs.", "r²SCAN single point (16 atoms, 288 k-points): 33 s on 16 vCPUs (AMD EPYC).", "Together these used 26 vCPU-minutes."]}}